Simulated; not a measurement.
{"formula": "Pd8AuSi2", "space_group": "Immm", "property": "optical response and colour of a metal", "method": {"name": "r²SCAN", "program": "our DFT code", "known_error": "In our tests on 21 metals, its reflectance near 633 nm missed the measured one by 4 percentage points in the median, but by 19 to 28 in copper, TiN and AuAl₂, and in an earlier test by 38 in VN."}, "notes": ["The spectrum is that of independent particles, without local fields or spin–orbit coupling. The free electrons' damping isn't calculated, but taken as 0.1 eV. The transitions between bands are smeared by 0.1 eV, and their lifetimes, which would smooth peaks and dips, are left out.", "A reflectance is a flat surface's at normal incidence, and the colour is that of its mirror reflection in daylight. They and ε are means over polarisations. The film is free-standing and has that mean ε, and the sunlight is AM1.5G. The sphere is far smaller than the wavelength, and a value for a range is a mean over photon energy.", "The lowest plasmon is taken as the first energy at which ε₁ rises through zero with an ε₂ under 2, or under 5 if that zero is sharp."], "structure": {"cell": {"a": 3.885, "b": 6.957, "c": 12.113}, "sites": [["Pd", "4g", 0, 0.3087, 0], ["Pd", "4i", 0, 0, 0.1542], ["Pd", "8l", 0, 0.2143, 0.3368], ["Au", "2b", 0, 0.5, 0.5], ["Si", "4j", 0.5, 0, 0.3121]], "relaxed_in": "r²SCAN", "starting_structure": "a guess, made by putting other elements into a known structure and scaling its cell"}, "values": {"unscreened_plasma_energy_of_free_electrons_eV": 4.45, "least_unscreened_plasma_energy_over_polarisations_eV": 4.05, "polarisation_of_plasmon_and_onset": "along a", "lowest_plasmon_eV": null, "interband_onset_eV": null, "reflectance_percent": {"450 nm": 55, "550 nm": 61, "633 nm": 65, "650 nm": 65}, "permittivity_at_633_nm": {"ε1": -10, "ε2": 20}, "interband_ε2": {"0.5 eV": 92, "0.75 eV": 51, "1 eV": 43, "1.25 eV": 33, "1.5 eV": 29, "2 eV": 19, "3 eV": 11, "5 eV": 5.1}, "plasmonic_quality_−ε1/ε2_at_633_nm": 0.51, "colour_CIELAB": {"L*": 83, "a*": 1, "b*": 6, "C*": 6}, "sunlight_absorbed_by_an_opaque_piece_percent": 34, "daylight_through_a_10_nm_film_percent": 26, "width_of_hyperbolic_range_eV": 0.0, "absorption_of_a_small_sphere_in_water_um2_per_um3": {"400 to 700 nm": 19, "700 to 1350 nm": 4.3}, "mean_interband_ε2_from_800_to_2500_nm": 46}, "ground_state": {"method": "r²SCAN", "program": "our DFT code", "energy_above_hull_meV_per_atom": 70, "magnetic_order": "none"}, "repeats": [{"of": "a metal's optical spectrum", "report": ["Where the record gives no value, any figure that this repeat has for it isn't a value either.", "Optical spectrum by independent particles, in VASP with r²SCAN, on the structure that r²SCAN relaxed in our DFT code, without local fields or spin–orbit coupling. It takes from our DFT code what the highest bands add to ε₁. The free electrons' damping isn't calculated, but taken as 0.1 eV. VASP smears the transitions by 0.25 eV, against 0.1 in our DFT code, so more of the lowest ones' absorption can show at 0.5 eV.", "The free electrons' plasma energy is 4.45 eV (4.8 along a, 4.2 along b and 4.4 along c). The plasmon is given for light polarised along a, where the crystal conducts best. That polarisation's ε₁ first rises through zero at 5.50 eV, but with an ε₂ of 4.7 that is too damped to count as a plasmon. With such a loss a zero counts only if its width is under a fifth of its energy, and this one's width is more than that energy. That polarisation has no plasmon up to 24 eV.", "The transitions between bands give a mean ε₂ of 102 at 0.5 eV, 43 at 1 eV, 19 at 2 eV, 11 at 3 eV and 5.1 at 5 eV. For light polarised along a, their ε₂ is already over 1 at 0.3 eV, the lowest energy that is looked at, so no onset is given.", "At 633 nm (1.96 eV) the mean ε is −10 + 20i, so that −ε₁/ε₂ is 0.51, and a flat surface reflects 65%, as a mean over polarisations. By axis it reflects 67% along a, 61% along b and 67% along c, a contrast of 6 points.", "It reflects 55% at 450 nm, 62% at 550 nm and 65% at 650 nm. In daylight that is a lightness L* of 83, with a* = 1 (red is positive and green negative) and b* = 6 (yellow is positive and blue negative), for a chroma of 6.", "An opaque piece absorbs 34% of sunlight (AM1.5G), and a free film 10 nm thick, with its ε averaged over directions, would pass 25% of daylight.", "A sphere of it in water, far smaller than the wavelength, has a cross-section for absorption, in μm² for each μm³, of 19 from 400 to 700 nm and 4.2 from 700 to 1350 nm, as means over photon energy. It has no strong, clear peak between 0.5 and 5 eV, but rises to 76 by 5 eV. The sphere's plasmon needs ε₁ near −3.5 and a small ε₂.", "From 800 to 2500 nm the transitions between bands give a mean ε₂ of 49. Within that range their ε₂ is 102 at 0.5 eV, 59 at 0.75 eV, 43 at 1 eV, 34 at 1.25 eV and 29 at 1.5 eV.", "From 5.13 eV to 5.49 eV, ε₁ is negative for one polarisation and positive for another. But to count as hyperbolic it has to be larger in size than ε₂ in both, and no such range is 0.05 eV wide. Within that stretch it comes nearest at 5.36 eV, where ε is −0.24 + 4.8i along a, 0.10 + 4.8i along b and 0.25 + 4.7i along c.", "These values are from the mean of the spectra on several k-meshes, whose plasma energies are 4.4, 4.4 and 4.5 eV."]}], "notes_on_the_results": {"notes": ["The free electrons' plasma energy is 4.45 eV (4.8 along a, 4.1 along b and 4.5 along c). The plasmon is given for light polarised along a, where the crystal conducts best. That polarisation's ε₁ first rises through zero at 5.46 eV, but with an ε₂ of 4.6 that is too damped to count as a plasmon. With such a loss a zero counts only if its width is under a fifth of its energy, and this one's width is 3.53 eV. That polarisation has no plasmon up to 24 eV.", "For light polarised along a, the ε₂ of the transitions between bands is already over 1 at 0.3 eV, the lowest energy that is looked at, so no onset is given.", "At 633 nm, depending on the polarisation, it reflects 68% along a, 61% along b and 66% along c, a contrast of 7 points.", "The absorption of a small sphere of it in water has no strong, clear peak between 0.5 and 5 eV, but rises to 76 μm² per μm³ by 5 eV. The sphere's plasmon needs ε₁ near −3.5 and a small ε₂.", "From 5.23 eV to 5.46 eV, ε₁ is negative for one polarisation and positive for another. But to count as hyperbolic it has to be larger in size than ε₂ in both, and no such range is 0.05 eV wide. Within that stretch it comes nearest at 5.38 eV, where ε is −0.24 + 4.6i along a, 0.03 + 4.7i along b and 0.25 + 4.6i along c."]}, "run_times": {"this_property": ["Our DFT code, r²SCAN single point with independent-particle optics (11 atoms, 432 k-points, 178 bands, k·p interpolation between the k-points): 3.1 min on 4 vCPUs (Intel Xeon)."]}}